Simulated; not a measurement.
{"material": "amorphous Be₀.₆Zr₀.₄O₁.₄ on GaN", "family": "amorphous insulators on GaN and silicon carbide", "design": {"channel": "GaN", "host": "Be", "guest": "Zr", "share": 0.4, "nitrogen": 0}, "what": "one cell of amorphous Be₀.₆Zr₀.₄O₁.₄", "formula": "Be30Zr20O70", "method": "Quenched from the melt with the learned potential PET-MAD, which also gave the vibrations, and relaxed with its cell in r²SCAN (our DFT code). The gap with vibrations is from one snapshot, so its difference from the gap at rest is noisy. A gap is at Γ. It passes over one filled level for every 20 anions, and up to as many empty ones that are spread over fewer than ten atoms. The optical permittivity is from r²SCAN in VASP.", "check_against_measurements": {"summary": "Barriers for holes were compared with 18 photoemission values from three groups, mostly of simple oxides on GaN. A change of insulator within one group's values was 0.63 eV off, against 1.03 eV for predicting no change, but among the metal oxides alone it was hardly better than predicting no change. Barriers for electrons failed the same check (1.6 eV off, no better than no change), and oxynitrides, the interface's own dipole and the other properties are unchecked.", "properties": {"barrier for holes": {"bar": "missed, with an error in a change of 0.63 eV, where 0.5 was allowed and predicting no change gives 1.03", "least_change_taken_as_resolved": "0.65 eV"}}, "failed": {"barrier for electrons": "an error in a change of 1.63 eV, against a bar of 0.50 and 1.60 for predicting no change"}}, "known_limit": "Against 12 measured cases on GaN and SiC, ten of this method's conduction edges were within about 0.8 eV, as often high as low. MgO's was about 3 eV too low, and that of an oxide of Al and Ti 1.5 eV too high. So a change in the barrier for electrons between insulators was no better than predicting none.", "caveats": ["By our own rule, a cell is partly crystallised if its cations' strongest Bragg peak is over half a perfect crystal's. Glassy ones have 0.15 to 0.4 of it, and some lie between.", "The hybrid's gaps of these glasses can miss those of real films by about 2 eV either way. Silica's is 9.9 eV against a measured 8.9 (Afanas'ev and Stesmans, 2000), and MgO's barriers on GaN are 2.3 eV for holes and 0.1 for electrons, against a measured 1.2 and 2.8 (Supardan and colleagues, 2019)."], "quench_ps": 15.0, "partly_crystallised": false, "density_g_cm3": 3.948, "optical_permittivity_zz": 3.57, "gap_ev": {"r2scan": 4.303, "hse06": 5.42, "dielectric_dependent_pbe0": 6.488, "dielectric_dependent_pbe0_with_vibrations": 6.118}, "cations": {"Be": {"anions_around": 3.467, "median_bond_angstrom": 1.591}, "Zr": {"anions_around": 6.6, "median_bond_angstrom": 2.163}}, "largest_force_left_ev_angstrom": 0.052, "structure_from_learned_potential": {"lattice_angstrom": [[11.086, 0.0, 0.0], [0.0, 11.086, 0.0], [0.0, 0.0, 11.086]], "sites_fractional": [["O", 0.6313, 0.0966, 0.1729], ["O", 0.9429, 0.6003, 0.5144], ["O", 0.7176, 0.3058, 0.8011], ["O", 0.5829, 0.7173, 0.9754], ["Be", 0.335, 0.4843, 0.9226], ["O", 0.1946, 0.0617, 0.2114], ["Be", 0.3823, 0.4574, 0.3197], ["O", 0.3594, 0.2736, 0.6279], ["Be", 0.7022, 0.787, 0.9383], ["O", 0.1854, 0.1041, 0.5653], ["O", 0.6782, 0.5468, 0.3568], ["O", 0.1226, 0.3153, 0.0987], ["Be", 0.5222, 0.7326, 0.6261], ["O", 0.2853, 0.9679, 0.4093], ["Be", 0.6203, 0.2448, 0.182], ["O", 0.3773, 0.0428, 0.7534], ["Be", 0.486, 0.3138, 0.9944], ["Be", 0.6911, 0.6039, 0.0145], ["Be", 0.6145, 0.2071, 0.8051], ["Be", 0.405, 0.0567, 0.3742], ["Zr", 0.0243, 0.7684, 0.5812], ["Zr", 0.2628, 0.2228, 0.1657], ["Zr", 0.8382, 0.5267, 0.2376], ["Be", 0.176, 0.7487, 0.2992], ["O", 0.0822, 0.8832, 0.2701], ["Be", 0.6077, 0.9934, 0.2673], ["Zr", 0.5505, 0.0964, 0.0067], ["O", 0.3745, 0.6165, 0.8598], ["Be", 0.4199, 0.7014, 0.2294], ["O", 0.9304, 0.8287, 0.7311], ["O", 0.0436, 0.7016, 0.9287], ["Be", 0.3675, 0.8803, 0.3312], ["O", 0.1452, 0.6813, 0.1738], ["O", 0.4706, 0.9359, 0.9661], ["Zr", 0.2813, 0.6967, 0.712], ["O", 0.6347, 0.29, 0.0391], ["Zr", 0.9023, 0.5613, 0.8993], ["Be", 0.7297, 0.0073, 0.7741], ["O", 0.1007, 0.2301, 0.3463], ["O", 0.893, 0.3967, 0.6057], ["O", 0.835, 0.8181, 0.5143], ["O", 0.6011, 0.3103, 0.3046], ["Zr", 0.8972, 0.8877, 0.2372], ["Be", 0.3752, 0.9426, 0.8577], ["O", 0.6706, 0.9525, 0.6426], ["O", 0.4275, 0.2136, 0.0876], ["O", 0.0465, 0.0094, 0.8516], ["O", 0.1452, 0.3571, 0.5566], ["O", 0.6269, 0.7203, 0.5428], ["O", 0.9305, 0.1851, 0.5307], ["O", 0.1353, 0.2279, 0.7459], ["Be", 0.5941, 0.063, 0.5861], ["Zr", 0.694, 0.7353, 0.3807], ["O", 0.4453, 0.5511, 0.2312], ["O", 0.4073, 0.417, 0.4488], ["O", 0.3201, 0.7575, 0.3122], ["O", 0.3074, 0.5223, 0.6489], ["O", 0.721, 0.9215, 0.3274], ["O", 0.9422, 0.509, 0.0868], ["Zr", 0.8235, 0.011, 0.495], ["Zr", 0.3224, 0.9636, 0.5957], ["Be", 0.4818, 0.8073, 0.0229], ["Zr", 0.7636, 0.2683, 0.6269], ["O", 0.0104, 0.9632, 0.5388], ["Zr", 0.9941, 0.3392, 0.4423], ["O", 0.4014, 0.7917, 0.6047], ["Be", 0.1465, 0.0306, 0.9509], ["O", 0.1834, 0.8494, 0.6395], ["O", 0.2205, 0.1442, 0.9667], ["O", 0.4855, 0.2331, 0.8682], ["O", 0.8299, 0.6102, 0.7226], ["O", 0.6898, 0.1326, 0.4908], ["O", 0.2492, 0.5411, 0.0321], ["O", 0.8062, 0.7096, 0.9816], ["Zr", 0.5041, 0.2551, 0.4611], ["O", 0.0044, 0.4366, 0.8361], ["Be", 0.3491, 0.4133, 0.5752], ["Be", 0.5872, 0.5814, 0.2401], ["Be", 0.3741, 0.4863, 0.1213], ["Zr", 0.2232, 0.7273, 0.0122], ["O", 0.8331, 0.377, 0.3458], ["O", 0.7328, 0.4971, 0.9305], ["O", 0.2894, 0.4079, 0.2254], ["Be", 0.5073, 0.6645, 0.8615], ["Zr", 0.1417, 0.4398, 0.7226], ["O", 0.2551, 0.3826, 0.8552], ["Be", 0.8791, 0.5335, 0.6163], ["O", 0.6626, 0.0875, 0.8683], ["Be", 0.6895, 0.3982, 0.3856], ["O", 0.7505, 0.8799, 0.8495], ["O", 0.5741, 0.7093, 0.7511], ["O", 0.2917, 0.8302, 0.8544], ["Be", 0.4348, 0.189, 0.7332], ["Zr", 0.1186, 0.4824, 0.1498], ["O", 0.8409, 0.0837, 0.7021], ["Be", 0.701, 0.3622, 0.9308], ["O", 0.4686, 0.0591, 0.5107], ["O", 0.3793, 0.1895, 0.3384], ["Zr", 0.1105, 0.0557, 0.386], ["O", 0.9231, 0.0382, 0.3373], ["O", 0.0343, 0.4961, 0.3207], ["Zr", 0.0269, 0.0835, 0.6861], ["O", 0.6855, 0.5545, 0.1418], ["Be", 0.0331, 0.6032, 0.4106], ["O", 0.8859, 0.931, 0.0718], ["O", 0.1108, 0.7135, 0.4222], ["O", 0.4754, 0.9605, 0.2937], ["Be", 0.2181, 0.2363, 0.6126], ["O", 0.3828, 0.7525, 0.0956], ["Be", 0.2062, 0.2484, 0.8743], ["Be", 0.1451, 0.9461, 0.1624], ["O", 0.1098, 0.6309, 0.6957], ["O", 0.1386, 0.9093, 0.0306], ["O", 0.5631, 0.729, 0.2616], ["Zr", 0.9508, 0.8565, 0.9162], ["O", 0.8557, 0.7086, 0.2802], ["O", 0.4399, 0.4408, 0.0077], ["O", 0.5709, 0.1809, 0.6688], ["O", 0.6526, 0.3654, 0.5215], ["Zr", 0.7475, 0.7754, 0.6834]]}, "structure_after_r2scan": {"lattice_angstrom": [[10.977, -0.04, -0.233], [-0.04, 11.08, 0.245], [-0.233, 0.245, 11.128]], "sites_fractional": [["O", 0.6307, 0.0972, 0.1768], ["O", 0.9308, 0.605, 0.5008], ["O", 0.7246, 0.308, 0.8018], ["O", 0.5803, 0.7175, 0.9729], ["Be", 0.3308, 0.4841, 0.9193], ["O", 0.1924, 0.0661, 0.2134], ["Be", 0.3879, 0.4581, 0.3168], ["O", 0.3583, 0.2679, 0.6288], ["Be", 0.6998, 0.7865, 0.9349], ["O", 0.1835, 0.1, 0.5665], ["O", 0.6835, 0.5463, 0.3548], ["O", 0.1219, 0.3161, 0.1], ["Be", 0.52, 0.728, 0.6267], ["O", 0.2833, 0.9619, 0.4148], ["Be", 0.6088, 0.246, 0.1823], ["O", 0.3796, 0.04, 0.7571], ["Be", 0.489, 0.3152, 0.9928], ["Be", 0.6968, 0.6018, 0.0096], ["Be", 0.6199, 0.2098, 0.8046], ["Be", 0.4029, 0.0564, 0.3816], ["Zr", 0.0165, 0.7675, 0.5805], ["Zr", 0.2693, 0.2228, 0.1613], ["Zr", 0.8423, 0.5315, 0.2362], ["Be", 0.193, 0.7285, 0.3125], ["O", 0.07, 0.8908, 0.2709], ["Be", 0.6029, 0.9939, 0.2715], ["Zr", 0.5559, 0.0982, 0.0052], ["O", 0.3822, 0.6053, 0.847], ["Be", 0.4277, 0.7038, 0.2324], ["O", 0.9314, 0.8395, 0.7282], ["O", 0.0413, 0.7061, 0.932], ["Be", 0.3703, 0.8767, 0.345], ["O", 0.1558, 0.6772, 0.1853], ["O", 0.4752, 0.937, 0.9716], ["Zr", 0.2757, 0.6872, 0.7105], ["O", 0.6377, 0.2922, 0.0374], ["Zr", 0.906, 0.5617, 0.8958], ["Be", 0.7292, 0.01, 0.7755], ["O", 0.0957, 0.23, 0.3481], ["O", 0.9151, 0.399, 0.6133], ["O", 0.8298, 0.8199, 0.5146], ["O", 0.594, 0.3133, 0.3031], ["Zr", 0.8887, 0.8962, 0.2315], ["Be", 0.378, 0.9379, 0.8616], ["O", 0.6684, 0.9541, 0.6452], ["O", 0.4352, 0.2131, 0.0887], ["O", 0.0513, 0.008, 0.8543], ["O", 0.159, 0.3564, 0.5493], ["O", 0.6188, 0.7241, 0.5392], ["O", 0.9254, 0.1866, 0.5309], ["O", 0.1319, 0.2238, 0.7412], ["Be", 0.5944, 0.0653, 0.5877], ["Zr", 0.6999, 0.7292, 0.3859], ["O", 0.4501, 0.5534, 0.2288], ["O", 0.4, 0.4175, 0.4489], ["O", 0.334, 0.7501, 0.3239], ["O", 0.2897, 0.5205, 0.6403], ["O", 0.7188, 0.9223, 0.3293], ["O", 0.9432, 0.5122, 0.0888], ["Zr", 0.8177, 0.0158, 0.4792], ["Zr", 0.3199, 0.9615, 0.6021], ["Be", 0.483, 0.8041, 0.0238], ["Zr", 0.7718, 0.2684, 0.6313], ["O", 0.0042, 0.9638, 0.5318], ["Zr", 0.9971, 0.337, 0.4387], ["O", 0.3971, 0.7881, 0.611], ["Be", 0.149, 0.0322, 0.9558], ["O", 0.1775, 0.8475, 0.6435], ["O", 0.2212, 0.1475, 0.9696], ["O", 0.4896, 0.2343, 0.8656], ["O", 0.8373, 0.6143, 0.7123], ["O", 0.6838, 0.1339, 0.4893], ["O", 0.2453, 0.5467, 0.0262], ["O", 0.8054, 0.7057, 0.976], ["Zr", 0.5003, 0.2593, 0.4665], ["O", 0.0043, 0.4336, 0.8462], ["Be", 0.3178, 0.4083, 0.563], ["Be", 0.5929, 0.585, 0.2348], ["Be", 0.3765, 0.4885, 0.119], ["Zr", 0.2193, 0.7338, 0.0197], ["O", 0.8338, 0.3763, 0.3424], ["O", 0.7335, 0.4982, 0.9262], ["O", 0.2964, 0.4065, 0.2213], ["Be", 0.511, 0.6603, 0.8588], ["Zr", 0.1264, 0.4337, 0.7173], ["O", 0.2483, 0.383, 0.8523], ["Be", 0.8821, 0.5354, 0.6108], ["O", 0.6668, 0.0873, 0.8705], ["Be", 0.6908, 0.3951, 0.38], ["O", 0.7524, 0.8808, 0.8478], ["O", 0.5822, 0.7048, 0.7511], ["O", 0.2966, 0.8227, 0.8606], ["Be", 0.4362, 0.1879, 0.7324], ["Zr", 0.1216, 0.4801, 0.1505], ["O", 0.841, 0.0881, 0.7089], ["Be", 0.7047, 0.3626, 0.9294], ["O", 0.4635, 0.0617, 0.5184], ["O", 0.3777, 0.1893, 0.3389], ["Zr", 0.1077, 0.054, 0.3835], ["O", 0.9163, 0.0486, 0.3294], ["O", 0.0382, 0.4991, 0.3234], ["Zr", 0.0237, 0.0724, 0.6839], ["O", 0.6863, 0.554, 0.138], ["Be", 0.0317, 0.6062, 0.4097], ["O", 0.8801, 0.9335, 0.0633], ["O", 0.1172, 0.7111, 0.4298], ["O", 0.4736, 0.9618, 0.3068], ["Be", 0.2176, 0.2299, 0.616], ["O", 0.3843, 0.7553, 0.1007], ["Be", 0.203, 0.2478, 0.8709], ["Be", 0.1417, 0.9496, 0.1683], ["O", 0.0966, 0.6265, 0.6987], ["O", 0.144, 0.9116, 0.0393], ["O", 0.5734, 0.732, 0.2547], ["Zr", 0.9464, 0.8602, 0.9145], ["O", 0.8563, 0.715, 0.2754], ["O", 0.4358, 0.4385, 0.0093], ["O", 0.5761, 0.1832, 0.6687], ["O", 0.6611, 0.3648, 0.5182], ["Zr", 0.7449, 0.7809, 0.6823]]}, "run_times": ["r²SCAN and HSE06 on the channel's crystal in our DFT code (4 atoms): 11 s on 16 vCPUs (Intel Xeon).", "melt, quench and vibrations of the glass with PET-MAD, 6 runs (120 atoms): 2,564 to 3,360 s each on 4 vCPUs (AMD EPYC).", "r²SCAN relaxation of the glass in our DFT code, 6 runs (120 atoms): 174 to 343 s each on 16 vCPUs (AMD EPYC, Intel Xeon).", "levels of the glass in our DFT code, once with HSE06 and twice with dielectric-dependent PBE0, 6 runs (120 atoms): 174 to 747 s each on 16 vCPUs (AMD EPYC, Intel Xeon).", "melt and quench of the insulator on the channel with PET-MAD, 10 runs (304 atoms): 1,406 to 2,972 s each on 16 vCPUs (AMD EPYC).", "r²SCAN relaxation of the stack in our DFT code, 10 runs (394 atoms): 328 to 767 s each on 16 vCPUs (AMD EPYC, Intel Xeon)."]}